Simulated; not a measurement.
{"formula": "Y8CAs3Te3", "space_group": "R-3m", "property": "orbital make-up of the electronic states", "method": {"name": "r²SCAN+rVV10, with Löwdin's projections of the states", "program": "our DFT code", "known_error": "In our tests on 61 crystals, our DFT code and VASP agreed within 0.05 eV on a centre and 1 point on a share nine times in ten, but another choice of orbitals often changes a share by 10 to 60% of itself, and typically moves a centre by 0.1 eV, or by 0.3 for an early metal's d and 0.7 for a metal's p."}, "notes": ["Our DFT code projects the states on free atoms' orbitals, made orthogonal by Löwdin's method, and our own script averages over energy, so counts and shares are approximate.", "A shell's centre is the mean energy of the middle 80% of its filled states, over all its element's atoms, and its marks are the means around their 10% and 90% points. Its count includes its share of the bonds, so a formally empty shell has one too.", "Energies are from the Fermi level, and states are counted down to −17 eV. A shell may have gaps between its marks, so its centre is a mean and needn't be a level. Weight in a distant band can pull a mark far out, and the centre too.", "Densities of states are of both spins, and are converged to about 5%, except beside narrow peaks and in dips. Those at the Fermi level are averaged over about 0.1 eV, so beside a steep edge they take in its tail.", "The rest of the states lies in shells that aren't named, such as most elements' outer s, or in no orbital, as between the atoms. Most metals' empty p shells aren't projected on, so their neighbours' counts and shares take in part of that weight.", "The d shell of Y is wide enough to take in part of the neighbours' states, so its weight in the filled states and at the Fermi level can be too high.", "These states are calculated without spin–orbit coupling, which would split Te 5p."], "structure": {"cell": {"a": 8.191, "c": 21.066}, "sites": [["Y", "6c", 0, 0, 0.2614], ["Y", "18h", 0.15, 0.85, 0.0668], ["C", "3a", 0, 0, 0], ["As", "9e", 0.5, 0, 0], ["Te", "9d", 0.5, 0, 0.5]], "relaxed_in": "r²SCAN+rVV10", "starting_structure": "a calculated one from the Alexandria database"}, "values": {"filled_shells": {"Y 4d": {"electrons_per_atom": 2.1, "centre_eV": null, "lower_mark_eV": null, "upper_mark_eV": -0.2}, "C 2p": {"electrons_per_atom": 3.4, "centre_eV": -2.38, "lower_mark_eV": -3.1, "upper_mark_eV": -2.3}, "As 4s": {"electrons_per_atom": 1.5, "centre_eV": -11.25, "lower_mark_eV": -11.5, "upper_mark_eV": -11.0}, "As 4p": {"electrons_per_atom": 3.9, "centre_eV": -3.16, "lower_mark_eV": -4.4, "upper_mark_eV": -2.3}, "Te 5s": {"electrons_per_atom": 1.6, "centre_eV": -12.43, "lower_mark_eV": -12.8, "upper_mark_eV": -11.9}, "Te 5p": {"electrons_per_atom": 4.6, "centre_eV": -4.06, "lower_mark_eV": null, "upper_mark_eV": -2.6}}, "states_at_the_fermi_level_per_eV_per_atom": 0.64, "mean_states_per_eV_per_atom_in_ranges_from_the_fermi_level": {"−1.5 to 0 eV": 0.22, "−0.3 to 0 eV": 0.65, "0 to 0.3 eV": 0.54, "0 to 1.5 eV": 0.48}, "shares_at_the_fermi_level_percent": {"Y 4d": 85, "Te 5p": 3, "As 4p": 3, "the rest": 9}, "states_at_the_fermi_level_per_eV_per_atom_of_its_element": {"Y 4d": 1.01, "C 2p": 0.045, "As 4s": 0.003, "As 4p": 0.081, "Te 5s": 0.005, "Te 5p": 0.094}}, "ground_state": {"method": "r²SCAN+rVV10", "program": "our DFT code", "energy_above_hull_meV_per_atom": 88, "magnetic_order": "none"}, "notes_on_the_results": {"notes": ["Part of Y 4d lies far down, among the s bands, which pull its lower mark down to −8.7 eV, and can pull its centre too, which comes out at −2.94 eV, so neither is given as a value.", "Part of Te 5p lies far down, among the s bands, which pull its lower mark down to −5.2 eV, so that isn't given as a value.", "Within 1.5 eV of the Fermi level the density of states, per eV and atom and averaged over about 0.1 eV, is highest (0.75) at the upper end of that range. Unaveraged, it is under 0.002, as in a gap or a very light band, from about −1.62 to −1.07 eV."]}, "run_times": {"this_property": ["Our DFT code, r²SCAN+rVV10 single point with density of states (15 atoms, 6×6×6 k-mesh, 10×10×10 k-mesh for the density of states): 81 s on 16 vCPUs (Intel Xeon)."]}}